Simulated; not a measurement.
{"formula": "CsRbHBr3", "space_group": "Cmcm", "property": "band gap", "method": {"name": "HSE06, without phonons or spin–orbit coupling, but for the values that name the coupling", "program": "dft"}, "notes": ["The change that spin–orbit coupling makes to the gap is from HSE06 made self-consistent with it.", "Coordinates of k are in the reciprocal axes of the conventional cell."], "structure": {"cell": {"a": 5.127, "b": 17.26, "c": 10.468}, "sites": [["Cs", "4c", 0, 0.2578, 0.25], ["Rb", "4a", 0, 0, 0], ["H", "4c", 0, 0.6277, 0.25], ["Br", "4c", 0, 0.8894, 0.25], ["Br", "8f", 0, 0.3692, 0.587]], "relaxed_in": "r²SCAN+rVV10", "starting_structure": "a calculated one from the Alexandria database"}, "values": {"band_gap_eV": 5.12, "gap_type": "indirect, but nearly direct", "valence_top_at": "zone-boundary point k = (0, 1, 0)", "conduction_bottom_at": "Γ", "least_direct_gap_eV": 5.13, "least_direct_gap_at": "Γ", "band_gap_with_spin_orbit_eV": 5.01, "gap_type_with_spin_orbit": "direct", "valence_top_with_spin_orbit_at": "Γ", "least_direct_gap_with_spin_orbit_eV": 5.01}, "ground_state": {"method": "r²SCAN+rVV10", "program": "dft", "energy_above_hull_meV_per_atom": 60, "band_gap_eV": 4.45, "magnetic_order": "none"}, "notes_on_the_results": {"on_the_method": {"known_error": "In our tests on ten ionic halides to which it gave 4 to 6 eV, HSE06 was 1.1 to 2.6 eV narrower than the measured band gap."}}, "run_times": {"this_property": ["HSE06 single point with band energies (12 atoms, 12 k-points, bands at 3 k-points): 17 s on 16 vCPUs (Intel Xeon).", "r²SCAN+SOC single point with band energies (12 atoms, 16 k-points, with a search for the band edges over many further k-points): 17 s on 16 vCPUs (Intel Xeon).", "HSE06+SOC single point (12 atoms, 12 k-points): 47 s on 16 vCPUs (Intel Xeon).", "r²SCAN single point, 2 runs (12 atoms): 8 s (24 k-points) and 32 s (96 k-points) on 4 vCPUs (Intel Xeon).", "r²SCAN single point with band energies (12 atoms, 24 k-points, bands at 49 k-points): 5 s on 16 vCPUs (AMD EPYC).", "r²SCAN single point with band energies (12 atoms, 24 k-points, bands at 8 k-points): 11 s on 4 vCPUs (Intel Xeon).", "Together these used 26 vCPU-minutes."]}}